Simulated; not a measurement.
{"formula": "MnNi12Si3", "space_group": "P4/mmm", "property": "magnetic ground state among collinear orders", "method": {"name": "r²SCAN", "program": "dft", "known_error": "On metals of V to Ni other than oxides and halides in our tests, it told rightly whether a magnet has a net moment or is an antiferromagnet in 82 of 96, made strong magnets' net moments 14% too large on average, and gave moments to 13 of 22 that have no magnetic order. Its competing phases and elements may have used any of our builds. Put on one zero, their energies agreed within 0.13 meV per atom in nine of ten, but about one magnetic run in fifty ended in another state."}, "notes": ["The moments are spins alone, and a site's is that within a sphere whose radius is about 0.4 of its atom's shortest bond.", "A label such as Ni1 counts that element's sites, in the structure's order.", "Moments that are too large can reverse the polarisation's sign, as they do in iron.", "In our tests r²SCAN made most magnetic metals' net moments too large, a few by over half. A weak moment can be several times too large, and even a large one may not be real."], "caution": "Some of these results are doubtful; see the notes after them.", "structure": {"cell": {"a": 3.491, "c": 13.928}, "sites": [["Mn", "1a", 0, 0, 0], ["Ni", "1c", 0.5, 0.5, 0], ["Ni", "1d", 0.5, 0.5, 0.5], ["Ni", "2h", 0.5, 0.5, 0.2542], ["Ni", "4i", 0, 0.5, 0.1303], ["Ni", "4i", 0, 0.5, 0.3763], ["Si", "1b", 0, 0, 0.5], ["Si", "2g", 0, 0, 0.251]], "relaxed_in": "r²SCAN", "starting_structure": "a calculated one from the Alexandria database"}, "values": {"magnetic_order": "ferromagnetic", "kind_of_order_is_decided_in_this_method": true, "net_moment_μB_per_formula_unit": 6.99, "magnetisation_T": 0.48, "site_moments_μB": {"Mn": 3.57, "Ni1": 0.69, "Ni2": 0.13, "Ni3": 0.3, "Ni4": 0.49, "Ni5": 0.13}, "spin_polarisation_at_fermi_level_percent": -51, "list_of_orders": [{"order": "parallel spins", "energy_meV_per_magnetic_atom": 0}, {"order": "spins opposed in none of the Mn–Mn pairs at 3.49 Å and all at 13.93 Å", "energy_meV_per_magnetic_atom": 5.9}, {"order": "spins opposed in 1/4 of the Mn–Mn pairs at 3.49 Å and none at 13.93 Å", "energy_meV_per_magnetic_atom": 115}, {"order": "spins opposed in half of the Mn–Mn pairs at 3.49 Å and all at 13.93 Å", "energy_meV_per_magnetic_atom": 152}, {"order": "spins opposed in all of the Mn–Mn pairs at 3.49 Å and all at 13.93 Å", "energy_meV_per_magnetic_atom": 156}]}, "ground_state": {"method": "r²SCAN", "program": "dft", "energy_above_hull_meV_per_atom": 14}, "notes_on_the_results": {"notes": ["By their coarse meshes of k-points, the list's energies can be several meV off.", "The polarisation is averaged over about 0.1 eV, and is negative since it favours the minority spin.", "This is the lowest state found from nine collinear starts. The list's distances and energies, per magnetic atom, are from rougher runs with fewer k-points, on the structure relaxed from parallel spins. With the full k-points, and relaxed only where that promised a gain, the best other state lies 6.7 meV per magnetic atom higher. The list leaves out further states, from +157 up. The atoms that count as magnetic here are all of the Mn and 1/12 of the Ni."]}}